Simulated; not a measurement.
{"formula": "CeAgGe", "space_group": "P6_3mc", "property": "effective masses", "method": {"name": "r²SCAN without spin–orbit coupling or phonons, as the bare bands' conductivity masses, averaged over each edge's carriers at 300 K", "program": "The DFT code and BoltzTraP2 26.3.1", "known_error": "We have no test on magnets or on f bands, whose masses depend strongly on the functional."}, "notes": ["A carrier's mass is the harmonic mean over directions.", "The distance to the next band is the least at one k-point, among the states within 0.1 eV of the edge.", "The masses are averaged over magnetic domains.", "The moments are held in their order, which a real crystal may have lost at 300 K. Another order, even of nearly the same energy, can halve or double a heavy mass.", "The remaining notes are on the crystal's structure and ground state.", "r²SCAN leaves the 4f electron of trivalent Ce at the Fermi level, which can make an insulator a metal. A partly filled 4f shell has several states in r²SCAN, and a calculation can end in one that is up to 0.1 eV per atom above the lowest.", "In our tests on intermetallic compounds and pnictides of trivalent Ce, HSE06 closed so narrow a gap in about half, and widened it in most others. So the gap in r²SCAN can be too wide as well as too narrow, and the crystal may be a metal.", "r²SCAN can choose the wrong magnetic order, or give one to a crystal that really has none."], "caution": "Some of these results are doubtful; see the notes after them.", "values": {"electron_mass_mₑ": 0.85, "electron_masses_by_direction_mₑ": {"in the ab plane": 0.83, "along c": 0.9}, "electron_density_of_states_mass_mₑ": 0.87, "effective_density_of_conduction_states_at_300_K_per_cm3": 2e+19, "distance_to_the_next_conduction_band_of_its_spin_eV": 0.19, "hole_mass_mₑ": 0.85, "hole_masses_by_direction_mₑ": {"in the ab plane": 0.75, "along c": 1.2}, "hole_density_of_states_mass_mₑ": 1.2, "effective_density_of_valence_states_at_300_K_per_cm3": 3.2e+19, "distance_to_the_next_valence_band_of_its_spin_eV": 0.0}, "structure": {"cell": {"a": 4.55, "c": 7.745}, "sites": [["Ce", "2a", 0, 0, 0], ["Ag", "2b", "1/3", "2/3", 0.2291], ["Ge", "2b", "1/3", "2/3", 0.7869]], "relaxed_in": "r²SCAN", "starting_structure": "a measured one from the Crystallography Open Database"}, "ground_state": {"method": "r²SCAN", "program": "dft", "energy_above_hull_meV_per_atom": 0, "magnetic_order": "antiferromagnetic"}, "notes_on_the_results": {"notes": ["Two bands of one spin meet at the valence top.", "HSE06 leaves no gap, so the real crystal may be a semimetal without these band edges.", "The conduction band may be cerium's 4f, which r²SCAN misplaces.", "The magnetic cell is twice as large as the crystal's primitive cell. That folds the bands, so the next band can be the same one, brought from another wavevector."]}, "run_times": {"this_property": ["r²SCAN single point with band energies, 6 runs (12 atoms, 504 k-points, spin-polarised): from 2.2 min (bands at 48 k-points) to 4.0 min (bands at 320 k-points) on 16 vCPUs (AMD EPYC), summing to 18 min.", "BoltzTraP2, band interpolation and Boltzmann transport (12 atoms, 20 bands, 649 irreducible k-points): 24 s on 4 vCPUs (AMD EPYC).", "Together these used 4.8 vCPU-hours."]}}